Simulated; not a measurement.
{"formula": "Sm4Mo4O11", "space_group": "Pbam", "property": "relaxed structure and formation energy", "method": {"name": "r²SCAN+U (U = 2.7 eV on Mo)", "program": "our DFT code", "known_error": "On oxides and halides with a U in our tests, it missed measured formation enthalpies by 0.03 eV per atom and volumes by 1% on average. Its competing phases and elements may have used any of our builds. Put on one zero, their energies agreed within 0.13 meV per atom in nine of ten, but about one magnetic run in fifty ended in another state."}, "notes": ["DFT took every step of the relaxation. No distortion of lower symmetry was looked for, except any that an order of spins or orbitals brings, so the crystal may be unstable against one.", "The hull is built from a list of measured and predicted phases of these elements, in the same method. Most of those were relaxed by a learned potential and then loosely by DFT, which in a few left the potential's cell as it was.", "The energies of the metals with a U, and of O₂, F₂ and Cl₂, each have a shift that is fitted to measured formation enthalpies.", "A label such as Sm1 counts that element's sites, in the structure's order.", "The formation energy is relative to rhombohedral Sm, Mo's fitted energy and O₂'s fitted energy.", "A real form can lie above another if it is made at high pressure or temperature. DFT can also misrank two forms, as r²SCAN puts rutile above anatase, and hcp Co above bcc.", "Sm is calculated as trivalent, with its 4f electrons held in the core, so their moment and levels are left out. Its PAW file is pslibrary's, regenerated with an added f projector that was set by agreement with VASP.", "The gap in r²SCAN+U may be too narrow, but a U on Mo or W can also open a gap in a crystal that is really a metal.", "r²SCAN+U can choose the wrong magnetic order, or give one to a crystal that really has none."], "caution": "Some of these results are doubtful; see the notes after them.", "values": {"formation_energy_eV_per_atom": -2.763, "energy_above_hull_meV_per_atom": 154, "band_gap_eV": 0.84, "gap_is_direct": false, "least_direct_gap_eV": 0.87, "density_g_per_cm3": 7.55, "volume_Å3_per_atom": 13.45, "magnetic_order_without_4f_moments": "ferrimagnetic", "kind_of_order_is_decided_in_this_method": false, "net_moment_without_4f_moments_μB_per_formula_unit": 0.0, "dimensions_of_bonding": 3, "is_polar": false, "nearest_neighbours_Å": {"Mo–O": 2.05, "Sm–O": 2.29}, "neighbours": {"Sm1": "7 O at 2.31 to 2.44 Å", "Sm2": "7 O at 2.31 to 2.49 Å", "Sm3": "7 O at 2.32 to 2.64 Å", "Sm4": "7 O (5 at 2.29 to 2.38 and 2 at 2.71 Å)", "Mo1 and Mo2": "4 O at 2.05 to 2.15 Å and 7 Mo at 2.69 to 3.09 Å", "Mo3": "5 O at 2.05 to 2.11 Å and 5 Mo at 2.60 to 2.92 Å [MoO₅ square pyramid]", "O1 and O6": "4 Sm at 2.29 to 2.34 Å", "O2, O3, O4 and O5": "3 Mo at 2.05 to 2.11 Å and 1 Sm at 2.38 to 2.42 Å", "O7": "2 Mo at 2.09 and 2.15 Å (86° apart) and 3 Sm (1 at 2.49, 1 at 2.64 and 1 at 2.71 Å)", "O8": "1 Mo at 2.05 Å and 3 Sm (1 at 2.35, 1 at 2.38 and 1 at 2.44 Å)"}, "shortest_distances_of_other_pairs_Å": {"Sm–Mo": 3.24, "Sm–Sm": 3.53}, "lowest_mixture_of_other_formulas": [{"formula": "SmMoO3", "space_group": "Pnma", "share_of_atoms": 0.877, "formation_energy_eV_per_atom": -2.944, "structure_is_by_analogy": true}, {"formula": "Sm2O3", "space_group": "Ia-3", "share_of_atoms": 0.088, "formation_energy_eV_per_atom": -3.818, "structure_is_from": "the Materials Project"}, {"formula": "Mo", "share_of_atoms": 0.035}], "energy_above_that_mixture_meV_per_atom": 154, "lower_form_from_a_second_start": {"space_group": "Pbam", "cell": {"a": 10.968, "b": 16.276, "c": 5.895}, "sites": [["Sm", "4g", 0.0831, 0.0974, 0], ["Sm", "4g", 0.1796, 0.7757, 0], ["Sm", "4h", 0.1032, 0.237, 0.5], ["Sm", "4h", 0.1147, 0.9209, 0.5], ["Mo", "4g", 0.0984, 0.4281, 0], ["Mo", "4h", 0.0928, 0.434, 0.5], ["Mo", "8i", 0.1354, 0.5875, 0.2506], ["O", "4e", 0, 0, 0.2534], ["O", "4g", 0.0462, 0.657, 0], ["O", "4g", 0.2315, 0.5203, 0], ["O", "4h", 0.0418, 0.6546, 0.5], ["O", "4h", 0.2315, 0.5215, 0.5], ["O", "8i", 0.034, 0.8264, 0.2515], ["O", "8i", 0.1917, 0.3617, 0.2594], ["O", "8i", 0.2306, 0.1732, 0.2385]]}}, "measured": ["Measured at an unlisted temperature: a = 10.870 Å, b = 16.096 Å and c = 5.718 Å (Gall et al., Inorganic Chemistry, 2002; COD 4318001). The relaxed volume is 2.2% larger. In the measured cell, the relaxed fractional coordinates put every atom within 0.08 Å of its measured place.", "Measured: volume 13.16 Å³/atom (293 K, diffraction)."], "structure": {"cell": {"a": 10.926, "b": 16.204, "c": 5.773}, "sites": [["Sm", "4g", 0.0802, 0.0981, 0], ["Sm", "4g", 0.1851, 0.7773, 0], ["Sm", "4h", 0.0978, 0.2384, 0.5], ["Sm", "4h", 0.1208, 0.9236, 0.5], ["Mo", "4g", 0.0944, 0.4291, 0], ["Mo", "4h", 0.0838, 0.4391, 0.5], ["Mo", "8i", 0.134, 0.5863, 0.2248], ["O", "4e", 0, 0, 0.2552], ["O", "4g", 0.0411, 0.6638, 0], ["O", "4g", 0.2396, 0.5145, 0], ["O", "4h", 0.0497, 0.6502, 0.5], ["O", "4h", 0.223, 0.5257, 0.5], ["O", "8i", 0.0393, 0.827, 0.2538], ["O", "8i", 0.1853, 0.3636, 0.2602], ["O", "8i", 0.2291, 0.1723, 0.2369]], "relaxed_in": "r²SCAN+U (U = 2.7 eV on Mo)", "before_relaxation": {"source": "a measured one from the Crystallography Open Database", "space_group": "Pbam", "cell": {"a": 10.87, "b": 16.096, "c": 5.718}, "sites": [["Sm", "4g", 0.0822, 0.0982, 0], ["Sm", "4g", 0.1856, 0.7764, 0], ["Sm", "4h", 0.0989, 0.2387, 0.5], ["Sm", "4h", 0.1215, 0.9232, 0.5], ["Mo", "4g", 0.0903, 0.4332, 0], ["Mo", "4h", 0.0815, 0.4412, 0.5], ["Mo", "8i", 0.1308, 0.5838, 0.2272], ["O", "4e", 0, 0, 0.2552], ["O", "4g", 0.0385, 0.6616, 0], ["O", "4g", 0.2385, 0.5137, 0], ["O", "4h", 0.0484, 0.6497, 0.5], ["O", "4h", 0.2241, 0.5255, 0.5], ["O", "8i", 0.0395, 0.8265, 0.2524], ["O", "8i", 0.183, 0.3664, 0.2588], ["O", "8i", 0.2296, 0.1726, 0.238]]}}, "notes_on_the_results": {"notes": ["A like structure relaxes to a lower minimum, which may have another magnetic order, so the kind of order isn't decided.", "A second start reached a lower form with another magnetic state, so the kind of order isn't decided.", "Through its 7 O, each Sm shares a face with 0 to 1 Mo, edges with 6 to 7 Sm and 0 to 3 Mo, and corners with 2 Sm and 1 to 6 Mo. Through its 4 O, Mo1 shares an edge with 1 Sm, and corners with 6 Sm and 6 Mo (Mo–O–Mo 85 to 87°). Through its 4 O, Mo2 shares faces with 2 Sm, and corners with 2 Sm and 6 Mo (Mo–O–Mo 86 to 89°). Through its 5 O, Mo3 shares edges with 2 Sm and 2 Mo, and corners with 3 Sm and 4 Mo (Mo–O–Mo 85 to 89°).", "Started from a learned potential's guess instead, DFT relaxes the crystal into another form, with space group Pbam and 13.85 Å³ per atom, which is 36 meV per atom lower. That form is antiferromagnetic, with moments of up to 1.51 μB within atomic spheres.", "Neighbours in that form: Sm1 has 7 O at 2.32 to 2.47 Å. Sm2 and Sm3 have 7 O at 2.33 to 2.66 Å. Sm4 has 7 O (5 at 2.30 to 2.35 and 2 at 2.73 Å). Mo1 and Mo2 have 4 O at 2.06 to 2.14 Å and 7 Mo at 2.92 to 3.18 Å. Mo3 has 5 O (1 at 2.03, 3 at 2.10 and 1 at 2.12 Å) and 6 Mo at 2.92 to 3.01 Å [MoO₅ square pyramid]. O1 and O6 have 4 Sm at 2.30 to 2.36 Å. O2, O3, O4 and O5 have 3 Mo at 2.06 to 2.12 Å and 1 Sm at 2.35 to 2.42 Å. O7 has 2 Mo at 2.13 and 2.14 Å (87° apart) and 3 Sm (1 at 2.51, 1 at 2.66 and 1 at 2.73 Å). O8 has 1 Mo at 2.03 Å and 3 Sm (1 at 2.33, 1 at 2.39 and 1 at 2.47 Å). The shortest Sm–Mo distance is 3.21 Å and Sm–Sm 3.51 Å.", "The other values and the later notes are of the crystal, and not of that form.", "Another structure of this formula, one from the Materials Project in space group Pbam, which starts out like the crystal and relaxes to a lower minimum that is 3% larger in volume, lies 36 meV per atom below the crystal. That structure has a formation energy of −2.800 eV per atom and 13.9 Å³ per atom, and is listed with 76 atoms in its primitive cell. On its own mesh of k-points, that structure's gap is 1.5 eV in r²SCAN+U (a full calculation may find another magnetic order, and a gap that differs by about 1 eV).", "The lowest calculated mixture of competing phases rests on the fitted energy of Mo, with which that metal's compounds are usually off by 0.1 eV for each of its atoms, and seldom by over 0.3. Alloys and other metal-rich compounds of Mo are left out in r²SCAN+U, and one of them might lower the mixture.", "Holding 4f in the core leaves false steps in formation energy from one lanthanide to the next. In our tests against measurement, and relative to La₂O₃, the sesquioxides in plain r²SCAN are bound too weakly by 0.4 eV for each Pr, 0.25 for Nd and 0.1 for Sm, and too strongly by up to 0.1 for Tb to Er and 0.2 for Tm. Gd's and Lu's, with 4f in the valence, are 0.15 and 0.2 too weak on that scale. The steps are smaller in alloys. The energy above the hull mostly cancels these steps. A frozen 4f shell overstates the lanthanides' contraction. In our r²SCAN tests against measured cells, insulators' volumes were typically 2% too large with Pr or Nd and 1 to 2% too small with Dy to Tm, against 0.5% too large with Y, La or Lu. Sm's empty 4f level may really lie below the conduction band, and narrow the gap. In r²SCAN+U, our DFT code puts Mo₂O₃, of which our lists have no measured sample, 0.2 eV per Mo below a mixture of Mo and MoO₂, with the metal at its fitted energy. VASP, whose U acts on other orbitals, puts it 0.1 eV above. So the energy of a reaction in which trivalent Mo changes its valence is unsure by a few tenths of an eV per Mo, which can bear on the energy above the hull.", "Its opposed Mo moments are equal, as in an antiferromagnet, and it counts as ferrimagnetic only because the cell that was calculated lacks the symmetry that relates their sites in the structure that is given.", "In its magnetic order, a distortion shifts atoms by up to 0.06 Å, which is averaged out in the structure that is given. Before that averaging, half of Mo3 has 5 O at 2.07 to 2.12 Å and half has 5 O at 2.02 to 2.11 Å; Mo2 has 4 O at 2.06 to 2.17 Å; 3/4 of Mo1 has 4 O (1 at 2.09, 2 at 2.10 and 1 at 2.12 Å) and 1/4 has 4 O (2 at 2.08, 1 at 2.10 and 1 at 2.12 Å).", "Occupations of the d shells' natural orbitals, out of 1 for each spin, with U = 2.7 eV on Mo: half of Mo1, majority 0.88, 0.87, 0.78, 0.51, 0.35 and minority 0.34, 0.30, 0.23, 0.20, 0.16; half of Mo1, majority 0.90, 0.83, 0.64, 0.42, 0.32 and minority 0.40, 0.39, 0.31, 0.23 × 2; Mo2, majority 0.85, 0.77, 0.76, 0.42, 0.38 and minority 0.50, 0.34, 0.32, 0.24, 0.18; half of Mo3, majority 0.88, 0.77, 0.57, 0.39, 0.30 and minority 0.58, 0.35, 0.28, 0.26, 0.23. Other sites are left out.", "The electrons with a U may settle in several states, and this is the lowest that a search found in this cell.", "The band gap runs from the top of the valence bands in the spin of the negative moments to the bottom of the conduction bands in the other. Its gap is called direct or indirect in the zone of the magnetic cell, which is twice as large as the crystal's primitive cell and folds its bands.", "A U works against bonds between atoms of Mo or W, and favours moments in their place: in our tests with r²SCAN, it removed the pairs of MoO₂'s measured structure, and took the real La₂Mo₂O₇ from 9 to 67 meV per atom above the hull. This crystal has such bonds, so its energy above the hull is probably too high. Here such atoms have moments and lie near enough to bond, so those moments, the structure and any gap may be false."]}, "run_times": {"relaxation_and_ground_state": ["The learned potential PET-OMat, first guess at the structure, which DFT may not use (76 atoms): 13 s on 4 vCPUs (Intel Xeon).", "Our DFT code, r²SCAN+U single point (76 atoms, 12 k-points, spin-polarised): 18 min on 32 vCPUs (Intel Xeon).", "Our DFT code, r²SCAN+U single point, 5 runs (76 atoms, spin-polarised): from 1.7 min (8 k-points) to 7.1 min (24 k-points, light settings) on 16 vCPUs, summing to 18 min.", "Our DFT code, r²SCAN+U search for the lowest filling of the orbitals, 7 runs (76 atoms, 4 k-points, spin-polarised, light settings): 90 s to 17 min each on 16 vCPUs, summing to 75 min.", "Our DFT code, r²SCAN+U search for the lowest filling of the orbitals (152 atoms, 3 k-points, spin-polarised, light settings): 39 min on 32 vCPUs (Intel Xeon).", "Our DFT code, r²SCAN+U single point, 155 runs: from 14 s (76 atoms, 6 k-points, spin-polarised, light settings) to 10 min (152 atoms, 12 k-points, spin-polarised, light settings) on 16 vCPUs, summing to 6.1 h.", "Our DFT code, r²SCAN+U relaxation, 17 runs: from 57 s (76 atoms, 12 k-points, spin-polarised, 6 steps) to 18 min (76 atoms, 24 k-points, spin-polarised, 10 steps) on 16 vCPUs, summing to 1.7 h.", "Our DFT code, r²SCAN+U single point with band energies, 2 runs (152 atoms, 24 k-points, spin-polarised): 18 min (bands at 31 k-points) and 26 min (bands at 40 k-points) on 16 vCPUs (Intel Xeon).", "Together these used 191 vCPU-hours."]}}